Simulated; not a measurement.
{"formula": "Pr2Fe2O3Se2", "space_group": "I4/mmm", "property": "effective masses", "method": {"name": "r²SCAN without spin–orbit coupling or phonons, as the bare bands' conductivity masses, averaged over each edge's carriers at 300 K", "program": "Our DFT code and BoltzTraP2 26.3.1", "known_error": "We have no test on magnets or on bands as narrow as its electrons' and holes', whose masses depend strongly on the functional, and whose real carriers often hop as small polarons."}, "notes": ["A carrier's mass is the harmonic mean over directions.", "The distance to the next band is the least at one k-point, among the states within 0.1 eV of the edge.", "The masses are averaged over magnetic domains.", "Real 4f levels, which are left out, can lie within the gap, and then take the place of a band edge.", "The moments are held in their order, which a real crystal may have lost at 300 K. Another order, even of nearly the same energy, can halve or double a heavy mass.", "Values are capped at 50 mₑ. A heavier mass is only rough, and the interpolation's noise can make it far too light.", "The magnetic cell is 4 times as large as the crystal's primitive cell. That folds the bands, so the next band can be the same one, brought from another wavevector.", "The remaining notes are on the crystal's structure and ground state.", "Pr is calculated as trivalent, with its 4f electrons held in the core, so their moment and levels are left out. Its PAW file is pslibrary's, regenerated with an added f projector that was set by agreement with VASP.", "Pr's filled 4f level can really lie above the anions' bands, and narrow the gap greatly.", "r²SCAN can choose the wrong magnetic order, or give one to a crystal that really has none.", "r²SCAN puts the magnetic metals Cr, Fe and Co too low in energy beside many of their compounds, so this crystal's energy above the hull may be too high."], "caution": "Some of these results are doubtful; see the notes after them.", "values": {"electron_mass_mₑ": 30, "electron_masses_by_direction_mₑ": {"in the ab plane": 21, "along c": "over 50"}, "electron_density_of_states_mass_mₑ": 11, "effective_density_of_conduction_states_at_300_K_per_cm3": 9.3e+20, "distance_to_the_next_conduction_band_of_its_spin_eV": 0.43, "hole_mass_mₑ": 5.8, "hole_masses_by_direction_mₑ": {"in the ab plane": 3.9, "along c": "over 50"}, "hole_density_of_states_mass_mₑ": 6.8, "effective_density_of_valence_states_at_300_K_per_cm3": 4.4e+20, "distance_to_the_next_valence_band_of_its_spin_eV": 0.17}, "structure": {"cell": {"a": 4.044, "c": 18.796}, "sites": [["Pr", "4e", 0, 0, 0.1853], ["Fe", "4c", 0, 0.5, 0], ["O", "2a", 0, 0, 0], ["O", "4d", 0, 0.5, 0.25], ["Se", "4e", 0, 0, 0.404]], "relaxed_in": "r²SCAN", "starting_structure": "a calculated one from the Materials Project"}, "ground_state": {"method": "r²SCAN", "program": "our DFT code", "energy_above_hull_meV_per_atom": 43, "magnetic_order_without_4f_moments": "antiferromagnetic"}, "repeats": [{"of": "a calculation of effective masses", "report": ["Carrier masses, on the structure that our DFT code relaxed, by BoltzTraP2 on VASP's bands in r²SCAN without spin–orbit coupling, whose gap is 0.65 eV. They are averaged over the carriers in all of a band edge's valleys at 300 K, with one relaxation time, and over magnetic domains.", "Electrons: 20.4 mₑ in the ab plane and 180 along c, with a harmonic mean of 28.9. Their density-of-states mass, with all bands and valleys, is 10.9 mₑ. At the edge's own wavevector, the next band of its spin lies 0.55 eV higher. Among the states within 0.1 eV of the edge, that vertical distance falls to about 0.43 eV.", "Holes: 3.94 mₑ in the ab plane and 5300 along c, with a harmonic mean of 5.91. Their density-of-states mass, with all bands and valleys, is 6.87 mₑ. At the edge's own wavevector, the next band of its spin lies 0.25 eV lower. Among the states within 0.1 eV of the edge, that vertical distance falls to about 0.17 eV.", "A mass over 50 mₑ is only rough, and the interpolation's noise can make it far too light.", "The magnetic cell is 4 times as large as the crystal's primitive cell. That folds the bands, so the next band can be the same one, brought from another wavevector.", "Each run chooses its own uniform k-mesh, which here has 100 points, so part of any difference from another run may be the mesh's.", "The f projector that our DFT code uses for Pr was set by agreement with VASP, so the two codes aren't wholly independent here."], "run_times": {"this_calculation": ["BoltzTraP2, band interpolation and Boltzmann transport (36 atoms, 12 bands, 227 irreducible k-points): 5 s on 4 vCPUs (Intel Xeon)."]}}], "notes_on_the_results": {"notes": ["Electrons: 21.3 mₑ in the ab plane and 190 along c, with a harmonic mean of 30.3. Their density-of-states mass, with all bands and valleys, is 11.1 mₑ. At the edge's own wavevector, the next band of its spin lies 0.55 eV higher. Among the states within 0.1 eV of the edge, that vertical distance falls to about 0.43 eV.", "Holes: 3.88 mₑ in the ab plane and 5400 along c, with a harmonic mean of 5.82. Their density-of-states mass, with all bands and valleys, is 6.79 mₑ. At the edge's own wavevector, the next band of its spin lies 0.25 eV lower. Among the states within 0.1 eV of the edge, that vertical distance falls to about 0.17 eV.", "HSE06 puts a band edge in another valley, so the masses may differ from these.", "The gap of these bands, 0.63 eV, is well under HSE06's, 2.92, but HSE06 can overstate the gaps of such compounds, so either may be the nearer.", "The remaining notes are on the crystal's structure and ground state.", "Without a U, the gap in r²SCAN of a compound with moments on an open d shell can be several times too narrow."]}, "run_times": {"this_property": ["Our DFT code, r²SCAN single point with band energies, 5 runs (36 atoms, 98 k-points, spin-polarised): from 57 s (bands at 2 k-points) to 7.2 min (bands at 320 k-points) on 16 vCPUs (AMD EPYC), summing to 19 min.", "BoltzTraP2, band interpolation and Boltzmann transport (36 atoms, 12 bands, 227 irreducible k-points): 4 s on 4 vCPUs (AMD EPYC).", "Together these used 5.0 vCPU-hours."]}}